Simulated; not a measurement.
{"series": "Capture at the (+2/+1) level of Te on an anion's site, in several hosts", "what_changes": "the host", "about": "These values are gathered from the members' own records, and the series may have further members that aren't given here. A pair of members is compared in the methods that have both. The methods disagree on it if two put it in opposite orders, each by more than any stated margin, and it's otherwise too close to tell if one is within that margin. Signs are counted likewise. A percentage is null where the mean size is within the margin. Agreement between methods doesn't show that they're right.", "quantities": [{"quantity": "the level above the valence band, in eV", "methods_and_checks": ["DFT, in supercells of 120 to 224 sites, with the screened hybrid HSE06, r²SCAN with 1/ε∞ of exact exchange (DD-r²SCAN), the middle-range hybrid HISS and plain r²SCAN. Each has its own band edges and its own curves, along the line between the two charges' minima. A small v is a vacancy. HSE06's levels passed their lab check, missing 55 measured ones, mostly in Si, Ge and GaN, by 0.13 eV on average (10% of the gap), while HISS's and r²SCAN's failed it. HSE06's differences within a host missed by 0.14 eV, nearly their own mean size, its only three in oxides were about 0.4 eV too shallow, and no gate oxide or silicon nitride was checked."], "members": [{"member": "Te_O in wurtzite ZnO", "note": "Its own record has further notes. It's outside the gap in r²SCAN.", "HSE06": 0.79, "HISS": 1.25}, {"member": "Te_O in bixbyite In₂O₃", "note": "+1 is never the stable charge.", "HSE06": 2.31, "DD-r²SCAN": 2.74, "HISS": 2.88, "r²SCAN": 1.52}, {"member": "Te_O in β-Ga₂O₃", "note": "It lies on site 1 of O's 3 kinds (3 Ga at a mean 1.91 Å in the crystal). +1 is never the stable charge. Its own record has further notes.", "HSE06": 2.31, "DD-r²SCAN": 2.91, "HISS": 2.97}, {"member": "Te_O in monoclinic ZrO₂", "note": "It lies on site 2 of O's 2 kinds (3 Zr at a mean 2.09 Å in the crystal). +1 is never the stable charge. Its own record has further notes. In Te_O(+2), Te has left its site. In Te_O(+1), Te has left its site.", "HSE06": 3.38, "DD-r²SCAN": 3.66, "HISS": 3.94, "r²SCAN": 2.6}, {"member": "Te_O in monoclinic HfO₂", "note": "It lies on site 2 of O's 2 kinds (3 Hf at a mean 2.08 Å in the crystal). +1 is never the stable charge. Its own record has further notes. In Te_O(+2), Te has left its site. In Te_O(+1), Te has left its site.", "HSE06": 3.13, "DD-r²SCAN": 3.46, "HISS": 3.68, "r²SCAN": 2.27}, {"member": "Te_O in α-Al₂O₃", "HSE06": 3.54, "DD-r²SCAN": 4.49, "HISS": 4.18, "r²SCAN": 2.68}]}, {"quantity": "the mean of the two charges' relaxation energies, in eV", "methods_and_checks": ["DFT, in supercells of 120 to 224 sites, with the screened hybrid HSE06, r²SCAN with 1/ε∞ of exact exchange (DD-r²SCAN), the middle-range hybrid HISS and plain r²SCAN. Each has its own band edges and its own curves, along the line between the two charges' minima. A small v is a vacancy. These missed their lab check: 20 in HSE06, mostly in GaN, were too large by 0.17 eV on average (53% of their mean), as an offset and not a factor, though changes within a host were good to 28%."], "members": [{"member": "Te_O in wurtzite ZnO", "note": "Its own record has further notes. HSE06's and r²SCAN's rest on an extended curve.", "HSE06": 1.6, "DD-r²SCAN": 1.72, "HISS": 1.88, "r²SCAN": 1.14}, {"member": "Te_O in bixbyite In₂O₃", "note": "+1 is never the stable charge. HSE06's, DD-r²SCAN's, HISS's and r²SCAN's rest on an extended curve.", "HSE06": 1.13, "DD-r²SCAN": 1.22, "HISS": 1.3, "r²SCAN": 0.99}, {"member": "Te_O in β-Ga₂O₃", "note": "It lies on site 1 of O's 3 kinds (3 Ga at a mean 1.91 Å in the crystal). +1 is never the stable charge. Its own record has further notes. r²SCAN's rests on an extended curve.", "HSE06": 1.79, "DD-r²SCAN": 1.98, "HISS": 2.07, "r²SCAN": 1.59}, {"member": "Te_O in monoclinic ZrO₂", "note": "It lies on site 2 of O's 2 kinds (3 Zr at a mean 2.09 Å in the crystal). +1 is never the stable charge. Its own record has further notes. In Te_O(+2), Te has left its site. In Te_O(+1), Te has left its site.", "HSE06": 1.53, "DD-r²SCAN": 1.62, "HISS": 1.7, "r²SCAN": 1.41}, {"member": "Te_O in monoclinic HfO₂", "note": "It lies on site 2 of O's 2 kinds (3 Hf at a mean 2.08 Å in the crystal). +1 is never the stable charge. Its own record has further notes. In Te_O(+2), Te has left its site. In Te_O(+1), Te has left its site.", "HSE06": 1.69, "DD-r²SCAN": 1.79, "HISS": 1.87, "r²SCAN": 1.56}, {"member": "Te_O in α-Al₂O₃", "HSE06": 1.75, "DD-r²SCAN": 1.91, "HISS": 1.93, "r²SCAN": 1.65}], "agreement": {"margin": 0.03, "all methods": {"on_each_member's_sign": {"agree": 6, "disagree": 0}, "on_each_pair's_order": {"agree": 11, "disagree": 2, "too_close_to_tell": 2}}, "DD-r²SCAN against HSE06": {"on_each_member's_sign": {"agree": 6, "disagree": 0}, "on_each_pair's_order": {"agree": 15, "disagree": 0}, "mean_difference": 0.125, "mean_absolute_difference_as_percent_of_the_mean_size": 7.9, "mean_absolute_difference_in_changes_between_members_as_percent_of_their_mean_size": 18.0}, "HISS against HSE06": {"on_each_member's_sign": {"agree": 6, "disagree": 0}, "on_each_pair's_order": {"agree": 14, "disagree": 0, "too_close_to_tell": 1}, "mean_difference": 0.21, "mean_absolute_difference_as_percent_of_the_mean_size": 13.3, "mean_absolute_difference_in_changes_between_members_as_percent_of_their_mean_size": 21.7}, "r²SCAN against HSE06": {"on_each_member's_sign": {"agree": 6, "disagree": 0}, "on_each_pair's_order": {"agree": 12, "disagree": 2, "too_close_to_tell": 1}, "mean_difference": -0.192, "mean_absolute_difference_as_percent_of_the_mean_size": 12.1, "mean_absolute_difference_in_changes_between_members_as_percent_of_their_mean_size": 50.6}}}, {"quantity": "the classical barrier to capturing an electron, in eV, where the level is in the gap and the curves give one under 2.5", "methods_and_checks": ["DFT, in supercells of 120 to 224 sites, with the screened hybrid HSE06, r²SCAN with 1/ε∞ of exact exchange (DD-r²SCAN), the middle-range hybrid HISS and plain r²SCAN. Each has its own band edges and its own curves, along the line between the two charges' minima. A small v is a vacancy. These missed their lab check: half of 16 in HSE06 were 0.12 to 2.3 eV where the measured activation energy is under 0.09, so a high one doesn't show that the real capture is slow."], "members": [{"member": "Te_O in wurtzite ZnO", "note": "Its own record has further notes. HSE06's and DD-r²SCAN's rest on an extended curve.", "HSE06": 0.0, "DD-r²SCAN": 0.03, "HISS": 0.0}, {"member": "Te_O in bixbyite In₂O₃", "note": "+1 is never the stable charge. HSE06's, DD-r²SCAN's, HISS's and r²SCAN's rest on an extended curve.", "DD-r²SCAN": 0.03, "HISS": 0.07}, {"member": "Te_O in β-Ga₂O₃", "note": "It lies on site 1 of O's 3 kinds (3 Ga at a mean 1.91 Å in the crystal). +1 is never the stable charge. Its own record has further notes. HSE06's, DD-r²SCAN's, HISS's and r²SCAN's rest on an extended curve.", "HSE06": 0.0, "HISS": 0.04, "r²SCAN": 0.0}, {"member": "Te_O in monoclinic ZrO₂", "note": "It lies on site 2 of O's 2 kinds (3 Zr at a mean 2.09 Å in the crystal). +1 is never the stable charge. Its own record has further notes. In Te_O(+2), Te has left its site. In Te_O(+1), Te has left its site. HSE06's, DD-r²SCAN's, HISS's and r²SCAN's rest on an extended curve.", "HSE06": 0.04, "HISS": 0.06, "r²SCAN": 0.01}, {"member": "Te_O in monoclinic HfO₂", "note": "It lies on site 2 of O's 2 kinds (3 Hf at a mean 2.08 Å in the crystal). +1 is never the stable charge. Its own record has further notes. In Te_O(+2), Te has left its site. In Te_O(+1), Te has left its site. HSE06's, DD-r²SCAN's, HISS's and r²SCAN's rest on an extended curve.", "r²SCAN": 0.09}, {"member": "Te_O in α-Al₂O₃"}]}, {"quantity": "the classical barrier to capturing a hole, in eV, where the level is in the gap and the curves give one under 2.5", "methods_and_checks": ["DFT, in supercells of 120 to 224 sites, with the screened hybrid HSE06, r²SCAN with 1/ε∞ of exact exchange (DD-r²SCAN), the middle-range hybrid HISS and plain r²SCAN. Each has its own band edges and its own curves, along the line between the two charges' minima. A small v is a vacancy. These missed their lab check: half of 16 in HSE06 were 0.12 to 2.3 eV where the measured activation energy is under 0.09, so a high one doesn't show that the real capture is slow."], "members": [{"member": "Te_O in wurtzite ZnO", "note": "Its own record has further notes."}, {"member": "Te_O in bixbyite In₂O₃", "note": "+1 is never the stable charge.", "r²SCAN": 0.06}, {"member": "Te_O in β-Ga₂O₃", "note": "It lies on site 1 of O's 3 kinds (3 Ga at a mean 1.91 Å in the crystal). +1 is never the stable charge. Its own record has further notes.", "r²SCAN": 0.0}, {"member": "Te_O in monoclinic ZrO₂", "note": "It lies on site 2 of O's 2 kinds (3 Zr at a mean 2.09 Å in the crystal). +1 is never the stable charge. Its own record has further notes. In Te_O(+2), Te has left its site. In Te_O(+1), Te has left its site."}, {"member": "Te_O in monoclinic HfO₂", "note": "It lies on site 2 of O's 2 kinds (3 Hf at a mean 2.08 Å in the crystal). +1 is never the stable charge. Its own record has further notes. In Te_O(+2), Te has left its site. In Te_O(+1), Te has left its site."}, {"member": "Te_O in α-Al₂O₃"}]}]}